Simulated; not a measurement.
{"formula": "TiTa2Mn3", "space_group": "P4/mmm", "property": "optical response and colour of a metal", "method": {"name": "r²SCAN", "program": "dft", "known_error": "In our tests on 21 metals, its reflectance near 633 nm missed the measured one by 4 percentage points in the median, but by 19 to 28 in copper, TiN and AuAl₂, and in an earlier test by 38 in VN."}, "notes": ["The spectrum is that of independent particles, without local fields or spin–orbit coupling. The free electrons' damping isn't calculated, but taken as 0.1 eV. The transitions between bands are smeared by 0.1 eV, and their lifetimes, which would smooth peaks and dips, are left out.", "A reflectance is a flat surface's at normal incidence, and the colour is that of its mirror reflection in daylight. They and ε are means over polarisations. The film is free-standing and has that mean ε, and the sunlight is AM1.5G. The sphere is far smaller than the wavelength, and a value for a range is a mean over photon energy.", "These are the figures of the magnetic order that is given, and can change much with that order. The plasma energy and colour can be far off if the moments are false.", "The lowest plasmon is taken as the first energy at which ε₁ rises through zero with an ε₂ under 2, or under 5 if that zero is sharp. The strongest peak of energy loss can lie far higher. Over 8 eV ε₁ often grazes zero, so the plasmon can be many eV wide, and another zero could have counted. Its energy hasn't been tested against measurement.", "The remaining notes are on the crystal's structure and ground state.", "r²SCAN can give a metal moments that are too large, or that the real one lacks, and can choose the wrong order."], "structure": {"cell": {"a": 3.025, "c": 9.049}, "sites": [["Ti", "1a", 0, 0, 0], ["Ta", "2g", 0, 0, 0.3301], ["Mn", "1d", 0.5, 0.5, 0.5], ["Mn", "2h", 0.5, 0.5, 0.1658]], "relaxed_in": "r²SCAN", "starting_structure": "a calculated one from the Alexandria database"}, "values": {"unscreened_plasma_energy_of_free_electrons_eV": 4.9, "least_unscreened_plasma_energy_over_polarisations_eV": 4.7, "polarisation_of_plasmon_and_onset": "none, as they are those of the mean ε", "lowest_plasmon_eV": 21.77, "interband_onset_eV": null, "reflectance_percent": {"450 nm": 59, "550 nm": 57, "633 nm": 55, "650 nm": 55}, "permittivity_at_633_nm": {"ε1": 19, "ε2": 29}, "interband_ε2": {"0.5 eV": 30, "0.75 eV": 18, "1 eV": 13, "1.25 eV": 14, "1.5 eV": 20, "2 eV": 29, "3 eV": 30, "5 eV": 17}, "colour_CIELAB": {"L*": 80, "a*": 0, "b*": -2, "C*": 2}, "sunlight_absorbed_by_an_opaque_piece_percent": 44, "daylight_through_a_10_nm_film_percent": 12, "width_of_hyperbolic_range_eV": 0.0, "absorption_of_a_small_sphere_in_water_um2_per_um3": {"400 to 700 nm": 6.9, "700 to 1350 nm": 4.3}, "mean_interband_ε2_from_800_to_2500_nm": 18}, "ground_state": {"method": "r²SCAN", "program": "dft", "energy_above_hull_meV_per_atom": 12, "magnetic_order": "ferrimagnetic"}, "notes_on_the_results": {"notes": ["The free electrons' plasma energy is 4.90 eV (5.0 across c and 4.7 along c). The mean ε₁ first rises through zero at 1.00 eV, but with an ε₂ of 15 that is too damped to count as a plasmon. The lowest zero that is sharp, or has little loss, is the plasmon at 21.77 eV.", "Up to 8 eV, the mean ε₂ of the transitions between bands has local peaks of 34 at 2.6 eV and 19 at 4.8 eV. It is already over 1 at 0.3 eV, the lowest energy that is looked at, so no onset is given. A clear window, in which it stays under 1 just above the plasmon, is looked for only where the plasmon lies under 5 eV.", "Between 0.5 and 5 eV, a small sphere of it in water absorbs with its most prominent peak at 4.28 eV, where its cross-section for each volume is 32 μm² per μm³ and ε is −2.1 + 14i for the polarisation that absorbs most. The sphere's plasmon needs ε₁ near −3.5 and a small ε₂.", "From 4.48 eV to 4.69 eV, ε₁ is negative for one polarisation and positive for another. But to count as hyperbolic it has to be larger in size than ε₂ in both, and no such range is 0.05 eV wide. Within that stretch it comes nearest at 4.63 eV, where ε is −0.91 + 17i across c and 0.92 + 17i along c."]}, "run_times": {"this_property": ["r²SCAN single point with independent-particle optics (6 atoms, 1,024 k-points, 100 bands, k·p interpolation between the k-points, spin-polarised): 2.6 min on 4 vCPUs (AMD EPYC)."]}}